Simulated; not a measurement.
{"formula": "PbSe", "space_group": "Pm-3m", "property": "plasma frequency and Fermi velocity", "method": {"name": "r²SCAN+rVV10", "program": "The DFT code and BoltzTraP2 26.3.1", "known_error": "In our tests on 28 metals, its plasma frequencies missed the measured ones by 13% in the median and were mostly too high, most of all in the magnets Fe and FeSn, at 1.7 and 2.6 times the measured."}, "notes": ["BoltzTraP2 interpolated the bands from 146 irreducible k-points. The sums over the Fermi surface are at 300 K, without spin–orbit coupling. The plasma frequency is Drude's, unscreened. All electrons are taken to have one mean free path λ, which isn't calculated. Correlations that make electrons heavier are left out."], "structure": {"cell": {"a": 3.739}, "sites": [["Pb", "1a", 0, 0, 0], ["Se", "1b", 0.5, 0.5, 0.5]], "relaxed_in": "r²SCAN+rVV10", "starting_structure": "a calculated one from the Materials Project"}, "values": {"plasma_frequency_eV": 2.86, "rms_fermi_velocity_1e5_m_per_s": 5.02, "resistivity_times_mean_free_path_1e-16_ohm_m2": 33.4}, "ground_state": {"method": "r²SCAN+rVV10", "program": "dft", "energy_above_hull_meV_per_atom": 238, "magnetic_order": "none"}, "notes_on_the_results": {"notes": ["On their own k-mesh, these sums have 0.33 states per eV and atom at the Fermi level.", "The remaining notes are on the crystal's structure and ground state.", "The crystal lies 238 meV per atom above another structure of this formula, a measured one (COD 9011360) in space group Fm-3m.", "Spin–orbit coupling takes the ground state's density of states at the Fermi level from 0.31 to 0.41 per eV per atom."]}, "run_times": {"this_property": ["r²SCAN+rVV10 single point with band energies, 3 runs (2 atoms, 864 k-points): from 4 s (bands at 60 k-points) to 7 s (bands at 320 k-points) on 4 vCPUs (AMD EPYC), summing to 16 s.", "BoltzTraP2, band interpolation and Boltzmann transport, 2 runs (2 atoms): 8 s (6 bands, 146 irreducible k-points) and 10 s (5 bands, 60 irreducible k-points) on 4 vCPUs (AMD EPYC).", "Together these used 2.3 vCPU-minutes."]}}